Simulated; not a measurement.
{"formula": "GeP2", "space_group": "Pbam", "property": "point defect", "of": {"defect": "Si on P's site", "site": ["P", "4h", 0.1123, 0.6121, 0.5]}, "method": {"name": "HSE06 supercell at one k-point, with the atoms held where r²SCAN+rVV10 left them after a search in PBEsol, and corrected for its size", "program": "VASP 6.6.1, with our DFT code for the band gap and the permittivities, and pydefect 0.10.1 for the correction"}, "notes": ["Only the nearest neighbours are listed, so longer bonds may be left out.", "The remaining notes are on the crystal's structure and ground state.", "The gap in r²SCAN+rVV10 is typically 20 to 30% too narrow, by our tests."], "caution": "Some of these results are doubtful; see the notes after them.", "values": {"host_band_gap_eV": 1.64, "stable_charges": [0, -1], "transition_levels": [{"charges": "0/-1", "above_valence_band_eV": 0.81, "below_conduction_band_eV": 0.83}]}, "structure": {"cell": {"a": 10.056, "b": 14.477, "c": 3.504}, "sites": [["Ge", "4g", 0.0849, 0.1429, 0], ["Ge", "4h", 0.1978, 0.7686, 0.5], ["P", "4g", 0.1561, 0.2957, 0], ["P", "4g", 0.2242, 0.5486, 0], ["P", "4h", 0.0542, 0.8959, 0.5], ["P", "4h", 0.1123, 0.6121, 0.5]], "relaxed_in": "r²SCAN+rVV10", "starting_structure": "a guess, made by putting other elements into another crystal's structure, and relaxing or resizing it with learned potentials"}, "ground_state": {"method": "r²SCAN+rVV10", "program": "our DFT code", "energy_above_hull_meV_per_atom": 3, "magnetic_order": "none"}, "notes_on_the_results": {"notes": ["Charges from +1 to −1 were calculated, in a supercell of 72 atoms whose images lie 10.1 Å apart. There, at one mean-value k-point, away from Γ, VASP relaxed ten defect structures with PBEsol, and then, with r²SCAN+rVV10, the best at each charge that the defect held. A relaxation stops, often at its first step in the second functional, once it is predicted to gain under 4 meV more in the first or 8 meV in the second, and that gain is counted. One that runs out of steps may have up to 50 meV left. The size correction (after Kumagai and Oba) uses a static permittivity of 9.5 to 12.1 by axis. Of three sites it is on the one that is lowest at a charge of −1, by 0.25 and 0.41 eV in PBEsol. Its other charges were started only there, and on another site its levels may differ. Of the four sites that P has, only three were calculated.", "VASP then ran HSE06 on three of the defect's structures and on the perfect cell, with the atoms held. Those are the states that were stable in r²SCAN or might become so, and the hybrid hasn't tested any other charge. The valence-band top is the perfect cell's highest level, moved by r²SCAN's step from its k-point to the true top, and the gap of 1.6 eV is HSE06's by our DFT code.", "A carrier is widely spread in the hybrid. In so small a cell its exchange with itself and the size correction then make its level too deep, so that isn't settled.", "A charge of +1 isn't counted, since its last carriers are probably the band's own, which only so small a cell holds near the defect.", "As the Fermi level rises through the gap, the defect's charge seems to go from +1 to 0, then −1. (+1/0) isn't settled, and came out 0.16 eV above the valence-band top and 1.48 eV below the conduction-band bottom. (0/−1) lies 0.81 eV above the valence-band top and 0.83 eV below the conduction-band bottom.", "Counting from the valence-band top, the study from r²SCAN+rVV10's energies, in the same gap, has (0/−1) at 0.78 eV.", "At a charge of −1, it has 2 P at 2.37 Å and 1 Ge at 2.48 Å, where P had 2 P at 2.28 Å and 1 Ge at 2.42 Å. At a charge of 0, with one unpaired electron and 45% of the atoms' spin on one Si, it has 2 P at 2.33 Å and 1 Ge at 2.44 Å, where P had 2 P at 2.28 Å and 1 Ge at 2.42 Å. At a charge of +1, it has 2 P at 2.35 Å and 1 Ge at 2.43 Å, where P had 2 P at 2.28 Å and 1 Ge at 2.42 Å, and lies 0.3 Å off the site.", "At a charge of +1 a carrier has a wide orbital, which in so small a cell gains up to 0.09 eV too much by exchange with itself, so it may be bound that much less.", "The remaining notes are on the crystal's structure and ground state.", "Learned potentials relaxed some other structures of this formula and put them higher, and DFT didn't calculate them, so one may still be lower."], "on_the_method": {"known_error": "Only two deep acceptors' levels were checked, which were 0.06 and 0.13 eV deeper than measured."}}, "run_times": {"this_property": ["Our DFT code, r²SCAN single point (24 atoms, 20 k-points): 12 s on 4 vCPUs (AMD EPYC).", "Our DFT code, r²SCAN single point (24 atoms, 84 k-points): 12 s on 16 vCPUs (AMD EPYC).", "Our DFT code, r²SCAN single point with band energies, 2 runs (24 atoms, 20 k-points): 8 s (bands at 14 k-points) and 15 s (bands at 43 k-points) on 16 vCPUs (AMD EPYC).", "Our DFT code, r²SCAN single point with band energies, 2 runs (24 atoms, 20 k-points): 14 s (bands at 7 k-points) and 17 s (bands at 12 k-points) on 4 vCPUs (AMD EPYC).", "Our DFT code, HSE06 single point with band energies (24 atoms, 32 k-points, bands at 3 k-points): 3.4 min on 32 vCPUs (Intel Xeon).", "Our DFT code, r²SCAN single point with band energies (24 atoms, 32 k-points, bands at 4 k-points): 28 s on 4 vCPUs (Intel Xeon).", "Our DFT code, r²SCAN DFPT Γ-point phonons, permittivity and Born charges with their ground state (24 atoms, 60 k-points, further k-points of its own for the field's response): 7.1 min on 16 vCPUs (Intel Xeon).", "pydefect, finite-size charge corrections, 11 runs: 2 to 3 s each on 4 vCPUs (AMD EPYC), summing to 27 s.", "Its runs, timed or not, include those on the perfect crystal, and the semilocal search for the defect's structures."]}}